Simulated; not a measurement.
{"formula": "LaAgOTe", "space_group": "P4/nmm", "property": "point defect", "of": {"defect": "F on Te's site"}, "method": {"name": "r²SCAN supercell at one k-point, searched from several starting structures in PBEsol, corrected for its size, and set against HSE06's band edges", "program": "VASP 6.6.1, with our DFT code for the band edges and the permittivity, and pydefect 0.10.1 for the correction"}, "notes": ["Charges from +1 to −3 were calculated, in a supercell of 48 atoms whose images lie 9.5 Å apart. There, at one mean-value k-point, away from Γ, VASP relaxed 20 defect structures with PBEsol, and then, with r²SCAN, the best at each charge that the defect held. A relaxation stops, often at its first step in the second functional, once it is predicted to gain under 4 meV more in the first or 8 meV in the second, and that gain is counted. One that runs out of steps may have up to 50 meV left. The size correction (after Kumagai and Oba) uses a static permittivity of 17 to 21 by axis.", "The remaining notes are on the crystal's structure and ground state.", "r²SCAN puts Cu's and Ag's filled d levels too high, so such a compound's gap is typically 0.6 to 1.1 eV too narrow, and can close.", "With spin–orbit coupling a gap in r²SCAN is usually too narrow, so it needn't be nearer the real one than the gap without."], "caution": "Some of these results are doubtful; see the notes after them.", "values": {"host_band_gap_eV": 2.4, "stable_charges": [1, 0, -1, -3], "further_charges_may_be_stable": true, "transition_levels": [{"charges": "+1/0", "above_valence_band_eV": 0.83, "below_conduction_band_eV": 1.57}, {"charges": "0/-1", "above_valence_band_eV": 0.85, "below_conduction_band_eV": 1.55}, {"charges": "-1/-3", "above_valence_band_eV": 1.98, "below_conduction_band_eV": 0.41}], "formation_energy_with_fermi_level_at_valence_band_top_eV": {"+1": 1.45, "0": 2.27, "-1": 3.12, "-2": 5.11, "-3": 7.08}, "formation_energy_with_fermi_level_in_mid_gap_eV": 1.92, "growth_for_these_energies": {"favours_the_defect": "most", "chemical_potentials_from_elements_at_0_K_eV": {"F": -4.41, "Te": -0.38}, "in_equilibrium_with": ["elemental Ag", "solid LaOF from the Materials Project"]}, "unpaired_electrons": {"+1": 0, "0": 1, "-1": 0, "-3": 0}, "capture_of_a_carrier": {"charge_before": 0, "captures": "electron", "zero_phonon_line_eV": 1.55, "relaxation_energy_eV": 0.41, "mean_phonon_energy_meV": 15, "huang_rhys_factor": 26.9, "classical_barrier_to_nonradiative_capture_eV": 0.78, "emission_peak_if_radiative_eV": 1.14, "emission_width_at_300_K_eV": 0.35}}, "structure": {"origin_choice": 2, "cell": {"a": 4.236, "c": 9.983}, "sites": [["Ag", "2a", 0.75, 0.25, 0], ["La", "2c", 0.25, 0.25, 0.3838], ["O", "2b", 0.75, 0.25, 0.5], ["Te", "2c", 0.25, 0.25, 0.802]], "relaxed_in": "r²SCAN", "starting_structure": "a calculated one, made by putting other elements into a structure from the Materials Project or the Crystallography Open Database and relaxing it with the learned potential PET-OMat"}, "ground_state": {"method": "r²SCAN", "program": "our DFT code", "energy_above_hull_meV_per_atom": 0, "magnetic_order": "none"}, "notes_on_the_results": {"notes": ["Aligned by the mean electrostatic potential, HSE06's valence-band top lies 0.30 eV below r²SCAN's, and its conduction-band bottom 0.08 eV above r²SCAN's, whose gap is 2.01 eV with the supercell's settings. These values leave out spin–orbit coupling, which narrows the ground state's gap by 0.23 eV. Unless it is said below, a deep level stays put while those edges move, so its depth changes by that edge's shift.", "The level (−1/−3) takes more than one electron at once, but there the charge −2 lies 0.01 eV higher, so near that a negative U isn't shown.", "At a charge of +1, it has 2 La at 2.51 Å and 1 O at 2.64 Å, where Te had 4 Ag at 2.90 Å and 4 La at 3.52 Å (of which 4 Ag are now 3.25 to 4.33 Å away and 2 La are now 3.80 to 3.83 Å away), and lies 1.3 Å off the site. At a charge of 0, with one unpaired electron and 65% of the atoms' spin on four Ag and four Te, it has 3 La at 2.51 to 3.72 Å and 3 O at 2.62 to 3.05 Å, where Te had 4 Ag at 2.90 Å and 4 La at 3.52 Å (of which 4 Ag are now 3.22 to 4.07 Å away and 1 La is now 3.75 Å away), and lies 1.3 Å off the site. At a charge of −1, it has 4 O at 2.55 to 3.07 Å and 5 La at 2.58 to 3.45 Å, where Te had 4 Ag at 2.90 Å and 4 La at 3.52 Å (of which 4 Ag are now 3.49 to 4.10 Å away), and lies 1.4 Å off the site. At a charge of −3, it has 4 O at 2.53 to 2.85 Å, 5 La at 2.57 to 3.27 Å and 1 Ag at 2.59 Å, where Te had 4 Ag at 2.90 Å and 4 La at 3.52 Å (of which 3 Ag are now 3.26 to 4.22 Å away), and lies 1.6 Å off the site, and 2 Ag atoms have moved 1.5 to 1.6 Å towards the defect's site.", "At a charge of 0 the defect can capture an electron from the conduction-band bottom, which frees 1.55 eV. The atoms then move, by 6.6 amu^½ Å in mass-weighted distance, and give 0.41 eV to phonons, so the emission peaks at 1.14 eV. Of that relaxation, 0.15 eV is the correction for the cell's size, mostly for the ions' polarisation beyond it. The motion and its forces are only those within the cell. By the forces that set off that motion, the phonons' mean energy is 15 meV, and so the Huang–Rhys factor is 27. That makes the band 0.19 eV wide at half its height in the cold, and 0.35 eV at 300 K. The two states' parabolas cross 0.78 eV up, which is the classical barrier to capture without light. Any error in HSE06's gap passes into these energies. Stiff modes rule the phonons' mean energy, so the Huang–Rhys factor is a lower bound. In our tests in GaN, this method's emission peaks were 0.15 to 0.9 eV too low.", "At a charge of −3 at least one starting structure didn't settle, or rearranged the whole cell, and is left out. Much of the conduction-band bottom lies on La, whose 4f levels r²SCAN misplaces, so the defect's levels are less sure than usual.", "F₂ and O₂ are taken as no richer than at 1000 K and 1 bar, and all else is at 0 K. With the Fermi level less than 0.04 eV below the conduction-band bottom its energy is below zero, so it would form until it had pushed the Fermi level back.", "The charge 0 is stable by only 0.01 eV, which is within this method's error, so it may not be stable at all. Only the nearest neighbours are listed, so longer bonds may be left out."], "on_the_method": {"known_error": "Twenty donors' levels were 0.15 eV from measured ones on average, but the seven deeper than 0.1 eV were 0.4 off and the worst 1.4; formation energies were 0.5 eV off for Schottky and Frenkel pairs, nearly all in halides, and a like calculation of neutral oxygen vacancies was 0.8 eV off."}}, "run_times": {"this_property": ["Our DFT code, r²SCAN single point (8 atoms, 64 k-points): 4 s on 4 vCPUs (AMD EPYC).", "Our DFT code, HSE06 single point with band energies (8 atoms, 64 k-points, bands at 2 k-points): 66 s on 16 vCPUs (Intel Xeon).", "Our DFT code, r²SCAN single point with band energies (8 atoms, 147 k-points, bands at 4 k-points): 6 s on 4 vCPUs (AMD EPYC).", "Our DFT code, r²SCAN DFPT Γ-point phonons, permittivity and Born charges with their ground state (8 atoms, 100 k-points, further k-points of its own for the field's response): 32 s on 16 vCPUs (AMD EPYC).", "pydefect, finite-size charge corrections, 23 runs: 2 to 4 s each on 4 vCPUs, summing to 56 s.", "Its runs, timed or not, include those on the perfect crystal, and any on an element, but not those behind its hull of competing phases."]}}